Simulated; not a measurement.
{"formula": "KTlUO4", "space_group": "I4mm", "property": "spin–orbit splittings at the band edges", "method": {"name": "r²SCAN with spin–orbit coupling", "program": "dft", "known_error": "In our tests on 11 semiconductors with no atom heavier than tellurium, r²SCAN's split-off energies were typically 5% under the measured ones (in Carrier and Wei, arXiv:cond-mat/0403409), while its gaps are usually too narrow, and its spin splittings have had only one test against measurement (Sakano et al., arXiv:1205.3005)."}, "notes": ["The bands, and so the gap, were made self-consistent with spin–orbit coupling, with no atom moved.", "Coordinates of k are in the reciprocal axes of the conventional cell.", "The remaining notes are on the crystal's structure and ground state.", "Where empty 5f levels set the gap, that in r²SCAN can be far narrower than a hybrid functional's, and we haven't tested it against measurement.", "With spin–orbit coupling a gap in r²SCAN is usually too narrow, so it needn't be nearer the real one than the gap without."], "caution": "Some of these results are doubtful; see the notes after them.", "values": {"r²SCAN_gap_without_the_coupling_eV": 2.07, "r²SCAN_gap_with_the_coupling_eV": 1.55, "valence_top_at": "near k = (0.04, 0.04, 0)", "conduction_bottom_at": "near k = (0.46, 0.46, 0)", "valence_spin_splitting_meV": 54, "valence_spin_splitting_coefficient_α_eV_Å": 0.33, "conduction_spin_splitting_meV": 31, "conduction_spin_splitting_coefficient_α_eV_Å": 0.18}, "structure": {"cell": {"a": 4.349, "c": 13.534}, "sites": [["K", "2a", 0, 0, 0], ["Tl", "2a", 0, 0, 0.3055], ["U", "2a", 0, 0, 0.6543], ["O", "2a", 0, 0, 0.5126], ["O", "2a", 0, 0, 0.7971], ["O", "4b", 0, 0.5, 0.1524]], "relaxed_in": "r²SCAN", "starting_structure": "a calculated one from the Alexandria database"}, "ground_state": {"method": "r²SCAN", "program": "dft", "energy_above_hull_meV_per_atom": 16, "magnetic_order": "none"}, "notes_on_the_results": {"notes": ["r²SCAN's gap with the coupling, 1.55 eV, is well under HSE06's with spin–orbit coupling, 3.00, which can make the spin splittings many times too large.", "Without the coupling, the valence edge at Γ has three levels within 527 meV. With it, the second pair of levels there lies 321 meV lower than the first, and the third 1.67 eV lower. The closest fit to one threefold level has a split-off energy of 1.46 eV. That doesn't count as a value, since levels so far apart may be unrelated, and fit by chance.", "Without the coupling, the conduction edge isn't a threefold level that lies clear of the other bands, so it gets no split-off energy.", "Spins at the valence edge: the band's two branches lie 54 meV apart. The edge lies 0.085 Å⁻¹ from Γ, where time reversal makes them meet, and 15 meV higher than the band there. Near Γ they part by 2αk, with a linear coefficient α of 0.33 eV Å across [0 0 1] and next to nothing along it. The spins circle round the point at right angles to k, in Rashba's pattern. Their component along any one axis makes up at most 50% of their squared length, with each direction of k weighted by its splitting squared. Rashba's pattern makes up 100% of the spins' squared length, with the same weights.", "Spins at the conduction edge: the band's two branches lie 31 meV apart. The edge lies 0.085 Å⁻¹ from the zone-boundary point k = (0.5, 0.5, 0), where time reversal makes them meet, and 5.7 meV lower than the band there. Near that point they part by 2αk, with a linear coefficient α of 0.18 eV Å along [1 1 0], 0.11 along [1 −1 0], and next to nothing at right angles to both. The spins circle round the point at right angles to k, in Rashba's pattern. Their component along any one axis makes up at most 78% of their squared length, with each direction of k weighted by its splitting squared. The points that are equivalent to it, or nearly, have other axes, and over them all the share is 50%. Rashba's pattern makes up 92% of the spins' squared length, with the same weights."]}, "run_times": {"this_property": ["r²SCAN+SOC single point with band energies (7 atoms, 64 k-points, with a search for the band edges over many further k-points): 9 s on 16 vCPUs (Intel Xeon)."]}}